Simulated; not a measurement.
{"formula": "CsNa4Au3F12", "space_group": "Im-3", "property": "Bader charges", "method": {"name": "r²SCAN, with Bader's analysis of the density", "program": "our DFT code", "known_error": "In our tests on over 100 crystals, our DFT code's and VASP's mean charges of an element differed by 0.01 e in the median, and by about 0.3 e at most, in perchlorates, where our DFT code's match a calculation with all the electrons."}, "notes": ["A Bader charge is not an oxidation state: in a salt it's usually smaller, and in an alloy it also counts how the atoms share the space.", "Our own script averages the atoms' charges, and gives any maximum of the density on a bond between two like atoms of a non-metal or metalloid to those atoms.", "Electrons between the atoms, as in an electride, count as an atom's unless the density has a maximum there.", "The values leave out spin–orbit coupling.", "The remaining notes are on the crystal's structure and ground state.", "Without a U, r²SCAN can turn an insulating oxide or halide with moments into a metal.", "r²SCAN can give a metal moments that are too large, or that the real one lacks, and can choose the wrong order."], "caution": "The crystal's structure or ground state is in some doubt; see the notes after the results.", "values": {"mean_charges_e": {"Cs": 0.92, "Na": 0.91, "Au": 1.27, "F": -0.69}, "mean_basin_volumes_Å3": {"Cs": 30.1, "Na": 8.0, "Au": 19.5, "F": 14.7}}, "structure": {"cell": {"a": 8.411}, "sites": [["Cs", "2a", 0, 0, 0], ["Na", "8c", 0.25, 0.25, 0.25], ["Au", "6b", 0, 0.5, 0.5], ["F", "24g", 0, 0.1687, 0.3239]], "relaxed_in": "r²SCAN", "starting_structure": "a calculated one from the Alexandria database"}, "ground_state": {"method": "r²SCAN", "program": "our DFT code", "energy_above_hull_meV_per_atom": 60, "magnetic_order": "ferromagnetic", "kind_of_order_is_decided_in_this_method": false}, "notes_on_the_results": {"notes": ["The remaining notes are on the crystal's structure and ground state.", "The magnetic order is undecided, since the lowest states are too close to rank with confidence.", "The ground state's Fermi level lies less than 0.1 eV above a gap of about 1.8 eV, with 2 electrons between them for every 20 atoms, and less than 0.1 eV below a gap of about 1.0 eV, with 1 hole between them for every 20 atoms."]}, "run_times": {"this_property": ["Our DFT code, r²SCAN single point with Bader charges (20 atoms, 8×8×8 k-mesh, spin-polarised): 32 s on 16 vCPUs (Intel Xeon)."]}}